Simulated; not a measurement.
{"formula": "Ga2Se3", "space_group": "Cc", "property": "relaxed structure and ground state", "method": {"name": "PBEsol", "program": "dft", "in_general": "The crystal is relaxed with density functional theory in a plane-wave PAW code, using PBEsol, a GGA functional, with spin. DFT starts from a learned potential's guess (PET-MAD or PET-OMat) where that lies near the starting structure, and from the starting structure too where the guess goes far. A few collinear magnetic orders are tried wherever a moment survives, and the relaxation keeps the starting symmetry unless such an order lowers it. All this is at 0 K, for perfectly ordered crystals, without zero-point energy, spin–orbit coupling, a Hubbard U or long-range dispersion forces."}, "values": {"volume_Å3_per_atom": 24.44, "density_g_per_cm3": 5.11, "formation_energy_eV_per_atom": -0.561, "band_gap_eV": 1.08, "least_direct_gap_eV": 1.08, "magnetic_order": "none"}, "structure": {"cell": {"a": 6.659, "b": 11.674, "c": 6.644, "beta": 108.83}, "sites": [["Ga", "4a", 0, 0.086, 0], ["Ga", "4a", 0.0304, 0.2508, 0.5039], ["Se", "4a", 0.1292, 0.4163, 0.357], ["Se", "4a", 0.1406, 0.2624, 0.8925], ["Se", "4a", 0.17, 0.0775, 0.3877]], "relaxed_in": "PBEsol", "starting_structure": "a measured one from the Crystallography Open Database", "before_relaxation": {"space_group": "Cc", "cell": {"a": 6.66, "b": 11.65, "c": 6.66, "beta": 108.12}, "sites": [["Ga", "4a", 0, 0.0798, 0], ["Ga", "4a", 0.0301, 0.2568, 0.5033], ["Se", "4a", 0.1312, 0.4207, 0.3632], ["Se", "4a", 0.1411, 0.2572, 0.8927], ["Se", "4a", 0.1678, 0.0818, 0.3884]]}}, "measured": ["Measured at an unlisted temperature: a = 6.660 Å, b = 11.650 Å, c = 6.660 Å and β = 108.12° (Acta Crystallographica C 39, 968, 1983; COD 2020137). The relaxed volume is 0.5% smaller. In the measured cell, the relaxed fractional coordinates put every atom within 0.08 Å of its measured place."], "notes_on_the_results": {"notes": ["Relaxed Ga₂Se₃: space group Cc, 10 atoms in the primitive cell, 24.44 Å³ per atom, 5.11 g/cm³", "Neighbours: Ga1 has 4 Se (1 at 2.34, 1 at 2.45 and 2 at 2.46 Å) [GaSe₄ tetrahedron, angles 101 to 120°]. Ga2 has 4 Se (1 at 2.35, 2 at 2.45 and 1 at 2.46 Å) [GaSe₄ tetrahedron, angles 104 to 111°]. Se1 has 2 Ga at 2.34 and 2.35 Å (103° apart). Se2 has 3 Ga (1 at 2.45 and 2 at 2.46 Å). Se3 has 3 Ga (2 at 2.45 and 1 at 2.46 Å). The shortest Ga–Ga distance is 3.67 Å.", "Formation energy: −0.561 eV per atom, from α-Ga (space group Cmce) and trigonal Se (space group P3_121).", "Magnetism: no moments survive from a start with parallel spins.", "Band gap (PBEsol): 1.08 eV, direct, at Γ."]}, "run_times": {"this_calculation": ["PBEsol single point, 2 runs (10 atoms): 24 s (36 k-points, spin-polarised) and 41 s (192 k-points) on 4 vCPUs (Intel Xeon).", "PBEsol relaxation (10 atoms, 36 k-points, 5 steps): 15 s on 4 vCPUs (AMD EPYC).", "PBEsol single point with band energies, 2 runs (10 atoms, 36 k-points): 9 s (bands at 5 k-points) and 19 s (bands at 75 k-points) on 4 vCPUs (AMD EPYC).", "Together these used 7.2 vCPU-minutes."]}}